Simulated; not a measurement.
{"title": "A matched pair for the selective deposition of Ru: RuCp₂, with pyridine as the inhibitor, on TiN(100) and on SiO₂", "precursor": "RuCp₂ [bis(cyclopentadienyl)ruthenium]", "inhibitor": "pyridine", "co-reactant": "H₂ [hydrogen]", "series": ["Selective deposition: each precursor, after pyridine, on two surfaces. The first is bare TiN(100), and the second is amorphous SiO₂ with 4.1 OH per nm²", "Selective deposition: RuCp₂ [bis(cyclopentadienyl)ruthenium], after each inhibitor, on two surfaces. The first is bare TiN(100), and the second is amorphous SiO₂ with 4.1 OH per nm²"], "method": "Plane-wave PAW DFT, on periodic slabs. Learned potentials quenched any glass and proposed the poses and paths, and r²SCAN+rVV10 refined the lowest, so it gives the structures, bond lengths and charges. The other functionals' energies are single points on those structures, with hybrids only where the slab has a gap. A lower pose or path may exist, and only a few sorts of first reaction were searched. On a layer those were up to three sorts at what is left of the surface, and one attack on the inhibitor.", "known_errors": "Such calculations failed our test of whether they predict a measured selectivity. A kinetic rule, which we fixed beforehand, turned their energies into a call of growth on one surface, on the other, or with no selectivity. It was right for 22 of 50 published cases (44%), where always saying “no selectivity” is right for 25. Of the 25 selective cases it got 6 and had 3 backwards, and it called 9 of the other 25 selective. Where all the functionals agreed it was right for 19 of 38. On 24 further cases it got 11, as does that same guess. This tests the slabs, the energies and that rule together, and says nothing of any one energy's accuracy. The simpler comparisons of rates that are given here weren't tested themselves, and neither they nor the methods' agreement should be read as a forecast of whether or where a film grows. Each surface is one small, ideal patch, which is taken to stay as it is. A rate is that of the most reactive site that was found, however scarce, so a face with few such sites can seem as reactive as one with many. Steps, grain boundaries, dirt, later reactions, the precursor's decomposition in the gas and the growth of nuclei are left out, so a ratio of first steps' rates isn't a film's selectivity. This method's transition states missed our check against measurements: r²SCAN+rVV10 put 18 of 19, mostly of small molecules on silicon and metals, lower against the gas than experiments do, and was off by 0.38 eV on average (76% of their mean size, or 3.7 decades in a rate at 250 °C), and rev-vdW-DF2 by 0.30 eV (59%). A second check judged r²SCAN+rVV10's mean errors by pass marks that we fixed beforehand. Its measurements are mostly of small molecules, and its desorptions mostly of weakly bound ones, near 200 K. The 55 free-energy barriers to desorption from metals were 22% off, mostly too high, which passes, but is no better than guessing one value for all (rev-vdW-DF2 was 30% off, mostly too low, and misses). Without Au and Ag r²SCAN+rVV10's error is 32%, which would miss. The 31 on bare oxides and graphite were 18% off, which passes (rev-vdW-DF2 was 29% off, and misses). The 20 prefactors of desorption were 1.5 decades off, mostly too high, which only just passes, but is no better than guessing one value for all. The 16 free-energy barriers to a first reaction on metals were 26% off, mostly too low, which misses (rev-vdW-DF2 was 26% off, mostly too low, and misses). The 14 free-energy barriers to a layer's decomposition on metals were 51% off, mostly too high, which misses, and is no better than guessing one value for all (rev-vdW-DF2 was 50% off, and misses). The worst was four times too high, in a perfect layer that left its fragments no free site, and 3 more layers gave no value. The 10 chances that a precursor reacts at a collision were 4.2 decades off, too high in 8, which misses, and is no better than guessing one value for all (rev-vdW-DF2 was 4.0 decades off, too high in 8, and misses). About half of those references are our estimates from the dose that saturates a face, whereas the calculation is for its best site. The 12 chances that H₂ or CH₄ reacts at a collision with a metal were 1.6 decades off, too high in 12, which passes (rev-vdW-DF2 was 1.0 decades off, too high in 10, and passes). The 43 full layers' densities were 27% off, which misses. On metals the outcome was right for 42 of 43 molecules that react on heating, and 18 of 27 that leave whole, which misses. Another 5 of its slowest cases hadn't ended. No rate was checked for a precursor of Mo, Ru or Hf, on a native oxide, or for any precursor on a layer. The SiO₂ slab isn't in its lowest form. The values here count from the slab as it was prepared, unless they say otherwise.", "definitions": "Energies are electronic ones, in eV, with no zero-point term. A binding energy, a top and a reaction energy count from the surface and the molecule apart, and are negative where they lie lower. A reaction's top is its highest saddle, or what stands in for one, and its products may lie higher still. Its barrier is that top above the whole molecule's bound state, as it's given. No barrier was searched between that state and the gas or a path's start, so the desorption barrier is taken as the binding's size. A reaction's values are those of the site where its path was followed, and its product may lie lower at another. A table of the fastest reaction's rates takes each method's own fastest at each temperature. But on a layer each reaction's way in from the gas was followed too, and gives the top where it's the harder step. A layer's loss counts from the intact layer, with any co-reactant apart. It's that of one of the better-held molecules, so a weaker one may go sooner, and the last ones later. A method that has no value for it is given r²SCAN+rVV10's in the fates. Those and the uptakes are a freshly dosed layer's, before any co-reactant. A star marks what is bound to the surface, and ·H a molecule or ligand that has taken up a hydrogen.", "rates": {"about": "Rates are by transition-state theory, from each named method's energies on r²SCAN+rVV10's structures, with a value for each temperature. The spread is the range of the methods' logarithms. rev-vdW-DF2 and optB88-vdW are close kin, so their agreement shows little. Gases are ideal, with their translation, rigid rotation, symmetry number and spin. Calculated vibrations are r²SCAN+rVV10's harmonic ones, of the whole molecule and of the surface's light atoms that it engages. A small imaginary one counts as real, and any under 50 cm⁻¹ is raised to that. Estimated vibrations come from a rule of ours, which turns a gas's rigid motions into soft vibrations and is fitted to calculated ones, so their prefactors are only typical ones. On 919 calculated states, most of them outside that fit, it misses the free energy's thermal part by 12% on average (about 13-fold in a rate at 280 °C), and by far more with bulky ligands, so it's shifted to match a like calculated state where there is one. For a bulky precursor that is bonded or reacting on an insulator's layer, that shift instead comes from fits of ours to how tightly its structure is held, made on about 4,000 calculated states. With each face left out in turn, they miss those states' thermal part by 5% on average (about threefold in a rate at 250 °C). They're less sure in the most crowded states, and at a top that is no saddle. On a conductor's layer the same fits are used, and are less sure, since they were made on insulators. They're corrected there by half of their mean miss on the clean face, for that precursor or else for others. Every site is taken to cover 0.2 nm², to match the calculated one, to ignore its neighbours and to trap each molecule that strikes it while it's empty. Desorption follows from that by detailed balance. “At once” marks a constant over kT/h, about 10¹³ s⁻¹, where this theory fails and no spread is given. A reaction's rate is how fast an unreacted site is converted for good, if that were its only reaction. A product can fall back until its by-product leaves, or until a further step uses it up, which is assumed to take a second. Only the time that a site spends unreacted is counted, so a rate can exceed that step's. A layer's group that leaves as a molecule counts as lost only once it's in the gas. An H atom that splits off an arriving molecule on a metal is assumed not to return. The rate includes the wait for a molecule, so it can't exceed the collisions, and methods that all reach that limit may still differ on the barrier. Tunnelling, other conformers and a weakly bound molecule's free gliding are left out, so the spread isn't the whole error. These are single steps on an ideal face, and not rates of growth.", "celsius": [150, 250, 350], "pressures_Pa": {"precursor": 10, "inhibitor": 100, "co-reactant": 100}}, "surfaces": {"TiN(100)": {"is": "bare TiN(100)", "work_function_eV": {"r²SCAN+rVV10": 2.79}}, "SiO₂": {"is": "amorphous SiO₂ with 4.1 OH per nm²", "note": "This is one patch of 1.5 nm² of one glass, whose sites differ from each other and from other patches'. It has strained small rings, and hollows about 5 Å deep.", "slab's_band_edges_from_the_vacuum_eV": {"r²SCAN+rVV10": {"highest_filled": -8.15, "lowest_empty": -1.93}, "HSE06-D3(BJ)": {"highest_filled": -9.09, "lowest_empty": -1.75}}}}, "inhibitor_on_the_clean_surfaces": {"TiN(100)": {"whole_molecule": {"shortest_distances_Å": {"its N to the face's Ti": 2.06, "its C to the face's Ti": 2.26}, "its_most_stretched_bond": "C–C, by 6%", "bader_charge_of_the_bound_molecule_e": -1.06, "binding_energy_eV": {"r²SCAN+rVV10": -1.34, "rev-vdW-DF2": -0.94, "optB88-vdW": -1.07, "spread": "0.40 eV (30%)"}, "vibrations": "calculated", "desorption": {"log10_prefactor_per_second_at_250_C": 18.2, "log10_rate_constant_per_second": {"r²SCAN+rVV10": [2.6, 5.6, 7.6], "rev-vdW-DF2": [7.4, 9.5, 10.9], "optB88-vdW": [5.8, 8.2, 9.8], "spread": [4.8, 3.9, 3.3]}}}, "fastest_reaction_by_r²SCAN+rVV10_at_250_C": {"equation": "pyridine → C₅H₄N* + H*, by C–H scission, on the face's metal atoms", "doubts": ["Some of these results are doubtful; see the notes after them."], "sort": "scission of one of its C–H bonds on the face's metal atoms", "lengths_at_its_top_Å": {"C–H, parting": 1.75}, "bader_charge_of_the_gas's_atoms_at_its_end_e": -1.12, "reaction_energy_eV": {"r²SCAN+rVV10": -0.69, "rev-vdW-DF2": -0.35, "optB88-vdW": -0.56, "spread": "0.34 eV (49%)"}, "vibrations": "calculated", "log10_prefactor_per_second_at_250_C": 14.2, "notes_on_the_results": {"doubts": ["By r²SCAN+rVV10 at 250 °C its H could return within a second, so its rate holds only if that H is carried off."]}}, "other_reactions": [{"equation": "pyridine → C₅H₄N* + H*, by C–H scission, with the H going to the face's N", "r²SCAN+rVV10": {"reaction_energy_eV": -0.17}, "notes_on_the_results": {"doubts": ["At 250 °C its product mostly falls back."]}}]}, "SiO₂": {"cell": "1.45 nm², 101 atoms before the gas, 1×1 k-points and 540 eV", "whole_molecule": {"shortest_distances_Å": {"its N to the face's H": 1.55}, "bader_charge_of_the_bound_molecule_e": 0.1, "binding_energy_eV": {"r²SCAN+rVV10": -1.17, "rev-vdW-DF2": -1.15, "optB88-vdW": -1.32, "HSE06-D3(BJ)": -1.28, "ωB97M-V": -1.12, "spread": "0.20 eV (17%)"}, "vibrations": "calculated", "desorption": {"log10_prefactor_per_second_at_250_C": 16.7, "log10_rate_constant_per_second": {"r²SCAN+rVV10": [3.8, 6.3, 7.9], "rev-vdW-DF2": [4.1, 6.5, 8.1], "optB88-vdW": [2.1, 4.9, 6.8], "HSE06-D3(BJ)": [2.5, 5.3, 7.1], "ωB97M-V": [4.4, 6.7, 8.3], "spread": [2.3, 1.8, 1.5]}}}, "reactions": "None was found, of the sorts that are searched."}}, "inhibitor_layers": {"TiN(100)": {"form": "a layer of C₅H₄N from pyridine, held by C–Ti and N–Ti bonds (pyridine → C₅H₄N* + ½ H₂)", "doubts": ["Some of these results are doubtful; see the notes after them."], "molecules_in_the_cell": 8, "molecules_per_nm2": 4.5, "height_Å": 5.4, "bonds_to_the_face": {"C–Ti": {"for_each_molecule": 1.0, "mean_Å": 2.22}, "N–Ti": {"for_each_molecule": 1.0, "mean_Å": 2.19}}, "share_of_the_face_hidden_from_above": 0.89, "widest_opening_from_above_Å": 1.6, "widest_opening_with_one_missing_Å": 2.1, "energy_of_adding_the_first_eV": {"r²SCAN+rVV10": -0.8, "rev-vdW-DF2": -0.61, "optB88-vdW": -0.74, "spread": "0.19 eV (24%)"}, "loss_by_H₂": {"equation": "C₅H₄N* + H₂ → pyridine + H*", "reaction_energy_with_the_by_product_in_the_gas_eV": {"r²SCAN+rVV10": 0.79, "rev-vdW-DF2": 0.69, "optB88-vdW": 0.88, "spread": "0.19 eV (24%)"}, "vibrations": "calculated", "log10_rate_per_molecule_per_second": {"r²SCAN+rVV10": [-2.2, -1.1, -0.3], "rev-vdW-DF2": [-2.5, -1.3, -0.6], "optB88-vdW": [-3.0, -1.7, -0.9], "spread": [0.8, 0.6, 0.6]}}, "notes_on_the_results": {"doubts": ["The program warned of the cell with 1 molecule (density in vacuum).", "The program warned of the cell with 2 molecules (density in vacuum).", "The program warned of the cell with 3 molecules (density in vacuum).", "The program warned of the cell with 4 molecules (density in vacuum).", "The program warned of the cell with 5 molecules (density in vacuum).", "The program warned of the cell with 6 molecules (density in vacuum).", "The program warned of the cell with 7 molecules (density in vacuum).", "The program warned of the cell with 8 molecules (density in vacuum).", "The program warned of the cell with 9 molecules (density in vacuum).", "The program warned of the layer with a hole (density in vacuum)."]}}, "SiO₂": {"form": "a layer of whole pyridine molecules (pyridine → pyridine*)", "doubts": ["Some of these results are doubtful; see the notes after them."], "molecules_in_the_cell": 3, "molecules_per_nm2": 2.1, "height_Å": 2.8, "hydrogen_bonds": {"the face's O–H to its N": {"for_each_molecule": 1.0, "mean_Å": 1.63}}, "share_of_the_face_hidden_from_above": 0.55, "widest_opening_from_above_Å": 5.6, "widest_opening_with_one_missing_Å": 5.7, "face's_protons_left_in_the_cell": {"O–H": 6}, "energy_of_adding_the_first_eV": {"r²SCAN+rVV10": -1.17, "rev-vdW-DF2": -1.15, "optB88-vdW": -1.32, "HSE06-D3(BJ)": -1.28, "ωB97M-V": -1.12, "spread": "0.20 eV (17%)"}, "notes_on_the_results": {"doubts": ["By r²SCAN+rVV10 this form wouldn't be taken up in 100 s at 100 Pa and then stay for a second, between 100 and 300 °C, so the layer may not form.", "The layer that we call full hides 55% of the face, not counting the face's own groups, and has an opening 5.6 Å wide. One more molecule can be added, and only our criterion on its energy stops the layer there."]}}}, "precursor_on_a_full_layer": {"TiN(100)": {"cell": "1.78 nm², with 240 atoms in the slab and its layer, 2×2 k-points and a cutoff of 510 eV", "not_searched": ["The clean face's reaction RuCp₂ → Ru(C₅H₅)* + C₅H₅* wasn't searched here."], "whole_molecule": {"shortest_distances_Å": {"its Ru to an inhibitor's H": 3.05}, "height_of_its_Ru_above_the_undisturbed_layer's_highest_heavy_atom_Å": 3.1, "bader_charge_of_the_bound_molecule_e": 0.02, "binding_energy_eV": {"r²SCAN+rVV10": -0.63, "rev-vdW-DF2": -0.54, "optB88-vdW": -0.74, "spread": "0.20 eV (32%)"}, "vibrations": "estimated", "desorption": {"log10_prefactor_per_second_at_250_C": 16.3, "log10_rate_constant_per_second": {"r²SCAN+rVV10": [10.2, 11.4, 12.1], "rev-vdW-DF2": [11.2, 12.2, 12.9], "optB88-vdW": [8.8, 10.3, 11.2], "spread": [2.4, 1.9, 1.7]}}}}, "SiO₂": "It wasn't calculated, since this layer isn't shown to stay at any of these temperatures, by any of the methods."}, "precursor_on_a_layer_with_one_molecule_missing": {"TiN(100)": {"cell": "1.78 nm², with 230 atoms in the slab and its layer, 2×2 k-points and a cutoff of 510 eV", "not_searched": ["The clean face's reaction RuCp₂ → Ru(C₅H₅)* + C₅H₅* wasn't searched here."], "whole_molecule": {"shortest_distances_Å": {"its Ru to an inhibitor's H": 3.06}, "height_of_its_Ru_above_the_undisturbed_layer's_highest_heavy_atom_Å": 2.7, "bader_charge_of_the_bound_molecule_e": 0.01, "binding_energy_eV": {"r²SCAN+rVV10": -0.6, "rev-vdW-DF2": -0.5, "optB88-vdW": -0.72, "spread": "0.22 eV (37%)"}, "vibrations": "estimated", "desorption": {"log10_prefactor_per_second_at_250_C": 16.3, "log10_rate_constant_per_second": {"r²SCAN+rVV10": [10.5, 11.6, 12.4], "rev-vdW-DF2": [11.6, 12.5, "at once"], "optB88-vdW": [9.0, 10.4, 11.4], "spread": [2.6, 2.1, null]}}}, "fastest_reaction_by_r²SCAN+rVV10_at_250_C": {"equation": "RuCp₂ → C₁₀H₉Ru* + H*, by C–H scission, with the H going to the face's N", "doubts": ["Its way in between the inhibitors wasn't followed all the way from the gas, and may have a higher point.", "Some of these results are doubtful; see the notes after them."], "sort": "scission of one of its C–H bonds at the face's N", "lengths_at_its_top_Å": {"C–H, parting": 1.55, "H–N, forming": 1.26}, "reaction_energy_eV": {"r²SCAN+rVV10": 1.27, "rev-vdW-DF2": 1.6, "optB88-vdW": 1.32, "spread": "0.33 eV (26%)"}, "vibrations": "estimated", "log10_prefactor_per_second_at_250_C": 10.7, "notes_on_the_results": {"doubts": ["By r²SCAN+rVV10 at 250 °C its product mostly falls back, so its rate rests on the assumed further step, and would be higher if that is quicker.", "Its saddle wasn't followed down to the reactants and the products.", "The search moved inhibitors by up to 3.0 Å across the face, and the energies include that. No barrier to those moves was calculated, so the layer may block more than this shows.", "Other bonds changed too, or an inhibitor was pushed up, and the energies include that."]}}}, "SiO₂": "It wasn't calculated, since this layer isn't shown to stay at any of these temperatures, by any of the methods."}, "comparison": {"about": "These are calculated steps on ideal slabs, and no forecast of whether or where a film grows, even where the methods agree. A rule that we built on such steps called 22 of 50 published cases of selective deposition rightly (44%), where always saying “no selectivity” gets 25. What follows comes from the same states as the rates above. The precursor's uptake is how often an empty site gains it for at least a second. Where the bound molecule stays that long, every collision is assumed to count, less any that a calculated saddle before that state turns back. Otherwise it's the collisions times the chance of its likeliest reaction that leaves its central atom there. It has a range where a product can fall back or carry that atom off, or where the whole molecule, if it ignored its neighbours, would fill most sites but leaves within a second, as the further step that uses that state up takes a second or no time. Where r²SCAN+rVV10 has a by-product leave within that second, its calculated exit is the further step, and gives no range. By our own criterion the inhibitor stays where a lone molecule takes the layer's form within 100 s at 100 Pa, and then can't return to the gas within a second. A form that loses an H to a metal, or an acidic one to a bare metallic nitride's N or a metal's adsorbed O (whose hop to the metal is assumed), stays instead unless it's over 0.2 eV uphill in free energy, with that H adsorbed or gone as H₂ at 0.1 Pa, and always where we lack the H's energy. The layer is then taken to be complete, unless heat removes one of its molecules, or takes one over the top of a scission on a metal (other than a β hydrogen's), within a second, which may only thin it, and the precursor then has no rate. Nor has it where a form that wouldn't last crosses such a top, or loses one of two fragments other than H, sooner than it returns to the gas. Otherwise, where no form stays the surface is taken to be clean, though a few molecules may still break there, and where only another form does, whose layer wasn't calculated, the precursor has no rate. A layer is full by our own cut-off on what a further molecule gains, and a missing molecule's site is as it was before the inhibitor came. Further bonds, cross-links and reactions of a molecule's leftover ligands are left out, and only a few sorts of loss were searched. A form that has given off a by-product is assumed not to return, though on a hydroxylated oxide it might, by taking a neighbouring OH's proton.", "the_inhibitor's_fate": {"TiN(100)": {"note": "These leave out its decomposition, which has no calculated rate.", "r²SCAN+rVV10": ["stays unless it decomposes", "stays unless it decomposes", "stays unless it decomposes"], "rev-vdW-DF2": ["stays unless it decomposes", "stays unless it decomposes", "stays but may not fill its layer"], "optB88-vdW": ["stays unless it decomposes", "stays unless it decomposes", "stays unless it decomposes"]}, "SiO₂": {"r²SCAN+rVV10": ["doesn't stay", "doesn't stay", "doesn't stay"], "rev-vdW-DF2": ["doesn't stay", "doesn't stay", "doesn't stay"], "optB88-vdW": ["doesn't stay", "doesn't stay", "doesn't stay"], "HSE06-D3(BJ)": ["doesn't stay", "doesn't stay", "doesn't stay"], "ωB97M-V": ["doesn't stay", "doesn't stay", "doesn't stay"]}}, "log10_of_the_precursor's_uptake_on_TiN(100)_over_that_on_SiO₂": {"without the inhibitor": {"r²SCAN+rVV10": ["0.6 to 11.5", "4.5 to 9.3", "3.1 to 7.2"], "rev-vdW-DF2": ["0.2 to 9.5", "3.5 to 7.5", "2.3 to 5.7"], "optB88-vdW": ["-2.6 to 6.6", "2.0 to 5.6", "1.1 to 4.1"], "spread": [3.7]}}, "at_250_C": {"the inhibitor": "By r²SCAN+rVV10, on TiN(100) the inhibitor stays unless it decomposes, and on SiO₂ it doesn't stay. On TiN(100) the layer's form lasts only if the H that it loses is carried off. On TiN(100) H₂ removes a better-held molecule of the layer in about 10^1 s (C₅H₄N* + H₂ → pyridine + H*, +0.8 eV). What that leaves can differ from the calculated gap. On TiN(100) no rate is given for the layer's loss by heat.", "without the inhibitor": "By r²SCAN+rVV10, on TiN(100) the precursor is taken up by reacting (RuCp₂ → C₁₀H₉Ru* + H*, by C–H scission, on the face's metal atoms), at about 10^-6 s⁻¹, or at about 10^-1 s⁻¹ if the product of another path (RuCp₂ → C₁₀H₉Ru* + H*, by C–H scission, with the H going to the face's N), which can fall back, is used up at once. On TiN(100) that holds only if the H that it loses doesn't return. On SiO₂ the precursor is taken up by reacting (O–H* + RuCp₂ → O–Ru(C₅H₅)* + CpH), at under 10^-10 s⁻¹. Its calculated uptake is at least tenfold faster on TiN(100) by all 3 methods."}}, "run_times": {"about": "Measured hours of all the calculations that this pair draws on, most of which other records share. A card is a GPU.", "programs": ["dft", "dft", "PET-MAD-S 1.6.0", "simple-dftd3 1.7"], "r²SCAN+rVV10": {"core_hours": 1042.24, "card_hours": 0.26}, "rev-vdW-DF2": {"core_hours": 117.02}, "optB88-vdW": {"core_hours": 151.36}, "HSE06-D3(BJ)": {"core_hours": 0.17, "card_hours": 0.07}, "ωB97M-V": {"core_hours": 0.36, "card_hours": 0.16}, "searches, and other runs": {"core_hours": 580.18, "card_hours": 0.2}}}